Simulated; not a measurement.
{"formula": "CsAg4Mn3Cl12", "space_group": "R32", "property": "plasma frequency and Fermi velocity", "method": {"name": "r²SCAN+U+rVV10 (U = 1.7 eV on Mn)", "program": "The DFT code and BoltzTraP2 26.3.1", "known_error": "In our tests on 28 metals, its plasma frequencies missed the measured ones by 13% in the median and were mostly too high, most of all in the magnets Fe and FeSn, at 1.7 and 2.6 times the measured."}, "notes": ["BoltzTraP2 interpolated the bands from 146 irreducible k-points. The sums over the Fermi surface are at 300 K, without spin–orbit coupling. The plasma frequency is Drude's, unscreened. All electrons are taken to have one mean free path λ, which isn't calculated. Correlations that make electrons heavier are left out.", "These figures depend on the U, and this method can leave a real Mott insulator metallic.", "These are the figures of the magnetic order that is given, and can change much with that order.", "The remaining notes are on the crystal's structure and ground state.", "r²SCAN+U+rVV10 can choose the wrong magnetic order, or give one to a crystal that really has none."], "caution": "The crystal's structure or ground state is in some doubt; see the notes after the results.", "values": {"plasma_frequency_eV": 0.6, "rms_fermi_velocity_1e5_m_per_s": 0.86, "resistivity_times_mean_free_path_1e-16_ohm_m2": 125, "lowest_plasma_frequency_eV": 0.54, "highest_plasma_frequency_eV": 0.72, "resistivity_times_mean_free_path_along_best_axis_1e-16_ohm_m2": 99.2, "resistivity_times_mean_free_path_along_worst_axis_1e-16_ohm_m2": 143, "spin_polarisation_of_current_percent": 100}, "structure": {"cell": {"a": 14.553, "c": 8.617}, "sites": [["Cs", "3a", 0, 0, 0], ["Ag", "3b", 0, 0, 0.5], ["Ag", "9e", 0.4276, 0, 0.5], ["Mn", "9d", 0.5698, 0, 0], ["Cl", "9e", 0.6006, 0, 0.5], ["Cl", "9e", 0.8311, 0, 0.5], ["Cl", "18f", 0.0831, 0.249, 0.1634]], "relaxed_in": "r²SCAN+U+rVV10 (U = 1.7 eV on Mn)", "starting_structure": "a calculated one from the Alexandria database"}, "ground_state": {"method": "r²SCAN+U+rVV10", "program": "dft", "energy_above_hull_meV_per_atom": 98, "magnetic_order": "ferromagnetic"}, "notes_on_the_results": {"notes": ["The plasma frequency is 0.54 eV in the ab plane and 0.72 along c, with a root mean square of 0.60.", "The resistivity times λ is 143 × 10⁻¹⁶ Ω m² in the ab plane and 99.2 along c, with a harmonic mean of 125.", "The mean plasma frequency is 0.60 eV for the majority spin and 0.00 eV for the minority spin, which add in squares. In these sums the two spins have 0.49 and 0.00 states per eV and atom. With one relaxation time, the current's spin polarisation is 100%, in favour of the majority spin.", "The remaining notes are on the crystal's structure and ground state.", "The crystal's relaxation moved far from the starting structure.", "The ground state's Fermi level lies about 0.1 eV below a gap of about 2.9 eV, with 1 hole between them for every 20 atoms. A functional without exact exchange, or a high symmetry, can spread out a carrier that the real crystal traps.", "The crystal comes out as a metal with its U, which suits insulators: a U favours moments, and an order of charges or orbitals that would open a gap can be missed."]}, "run_times": {"this_property": ["r²SCAN+U+rVV10 single point with band energies, 5 runs (20 atoms, 6×6×6 k-mesh, spin-polarised): from 56 s (bands at 26 k-points) to 5.0 min (bands at 320 k-points) on 16 vCPUs, summing to 13 min.", "BoltzTraP2, band interpolation and Boltzmann transport, 3 runs (20 atoms, 6 bands): from 2 s (26 irreducible k-points) to 3 s (146 irreducible k-points) on 4 vCPUs (AMD EPYC), summing to 7 s.", "Together these used 3.5 vCPU-hours."]}}